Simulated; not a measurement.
{"subject": "Diffusion of one B adatom on Cu(110)", "series": ["Adatoms on Cu(110), in which the adatom changes", "B adatoms on metals' fcc (110) faces, in which the substrate's metal changes"], "substrate": "The cell has Cu₈₄ and one adatom, in 10.07 × 10.68 Å at 90°, and is 23.1 Å high. It was cut from the fcc crystal (a = 3.561 Å in r²SCAN+rVV10), with close-packed rows along x, and its lowest 36 atoms are held. The clean slab was relaxed in each semilocal method, also from one random shake, which found nothing lower by over 0.02 eV. No other reconstruction was tried, whatever the real face does.", "method": {"r²SCAN+rVV10": "Plane-wave PAW in the DFT code, with a cutoff of 450 eV (the middle of a smooth one), 3 × 3 k-points centred on Γ, Gaussian smearing of 0.15 eV extrapolated to zero, and a dipole correction. Sites and saddles were run without spin, unless a test of each found a lower magnetic state. Each site and saddle is converged to 0.03 eV/Å on DFT's own forces, and each saddle's DFT curvature along its path is negative or nearly zero, unless a doubt says otherwise. Forces had an SCF tolerance of 1e-6 eV an atom, which is looser than the default. Each energy had the default, and the program's search for lower electronic states.", "PBEsol": "Converged in the same way at its own lattice constant (+0.1%), with a cutoff of 420 eV. Its points began at r²SCAN+rVV10's, and it had no search of its own for other sites or paths.", "RPBE": "Converged in the same way at its own lattice constant (+3.2%), with a cutoff of 420 eV. r²SCAN+rVV10's points didn't give its barriers, so it had a search of its own, from those paths.", "search": "The learned potential PET-MAD-S v1.6.0, corrected to this case's 16 r²SCAN+rVV10 points, proposed the structures. From 7 unlike places it found 2 sites and traced 4 paths between sites. Exchange with the surface's atoms isn't covered. Every energy here is DFT's, but which sites a saddle joins, and the stability of each point in other directions, rest on that corrected potential.", "left_out": "The energies have no zero-point or thermal part, and no spin–orbit coupling. The cell is neutral, and the surface has no defects but those named."}, "known_errors": ["Against 87 measured barriers on flat faces, mostly of metals, r²SCAN+rVV10's median error is 26% (0.08 eV), more often too high than too low, which misses our mark of 20%. Between cases that share an adatom or a substrate and differ by over 0.1 eV, it has the right order in 169 of 186 pairs, with a mean error of 47% of the mean difference. The measurements have errors too, and those of different laboratories sometimes differ severalfold. On the 67 that all three have, the median errors are 25% in r²SCAN+rVV10, 26% in PBEsol and 19% in RPBE.", "Against 26 measured adsorption energies of metal atoms, nearly all on metals, r²SCAN+rVV10's median error is 26% (0.53 eV; always guessing the measured median gives 15%), and it binds too strongly in 21. That misses our mark of 10%.", "A harder search from other starts, begun on another potential, was made for 24 random cases of this sort. It changed none of 31 barriers by over 0.03 eV, and 2 more had a value in only one of the searches. Rearranged structures are only met by chance, and it met one over 0.1 eV below the usual search's lowest in 1 of those cases. In one its lowest site was 1.6 eV (20%) higher.", "In 15 random cases on flat metals, two more layers with a finer k-mesh and more vacuum changed barriers by a mean of 0.01 eV (2% of their mean size) and at most 0.03 eV, and adsorption energies by a mean of 0.04 eV (1% or less of their mean size) and at most 0.14 eV. In 1 case the larger cell gave no barrier. In one more the two cells' lowest sites were unlike structures, 2.8 eV apart.", "In 11 random cases on flat metals, a wider cell changed barriers by a mean of 0.01 eV (3% of their mean size) and at most 0.07 eV, and adsorption energies by a mean of 0.04 eV (1% of their mean size) and at most 0.11 eV. In one more the two cells' lowest sites were unlike structures, 1.1 eV apart."], "meanings": "An adsorption energy is from the clean slab and the free atom, and is negative where the atom binds. A barrier for hopping is the highest saddle on the lowest route that was found from the adatom's lowest site to a copy of it, less that site's energy. A structure counts as rearranged, and not as a site, if an atom of the slab has left its place, or if the adatom lies over 2 Å below where it would touch the slab from above (by covalent radii).", "doubts": ["Some of these results are doubtful; see the notes after them."], "energies_eV": {"barrier for hopping, in the easiest direction": {"r²SCAN+rVV10": 0.223, "PBEsol": 0.225, "RPBE": 0.214}, "barrier for hopping, in any other direction": {"r²SCAN+rVV10": 1.605, "PBEsol": 1.583}, "adsorption energy": {"r²SCAN+rVV10": -5.308, "PBEsol": -5.691, "RPBE": -4.717}}, "not_found": ["RPBE has no barrier for hopping in any other direction, as it didn't converge on a saddle at the top of the path."], "agreement_between_methods": ["The barrier for hopping spans 0.011 eV among these 3 methods, or 5% of their mean size.", "The adsorption energy spans 0.974 eV among these 3 methods, or 19% of their mean size.", "They agree on the sign of each energy that more than one of them gives."], "rates_per_second": {"about": "At 25, 100, 250 and 400 °C, for crossing one copy of that saddle from the site that its barrier counts from, by transition-state theory with no tunnelling or recrossing. Every method takes r²SCAN+rVV10's prefactors, which treat the adatom alone, on a held slab, as a quantum harmonic oscillator. The prefactors haven't been checked against measurements, and an error of 0.1 eV in a barrier changes a rate 49-fold at 25 °C and 5.6-fold at 400 °C.", "hopping, in the easiest direction": {"prefactor": "9.6e12, 9.4e12, 9.3e12, 9.2e12 (from vibrations of 10.3, 13.8 and 14.7 THz at the site, and 13.2 and 17.2 THz across the saddle)", "r²SCAN+rVV10": "1.6e9, 9.2e9, 6.6e10, 2.0e11", "PBEsol": "1.5e9, 8.6e9, 6.3e10, 1.9e11", "RPBE": "2.3e9, 1.2e10, 8.1e10, 2.3e11", "fastest_over_slowest": "1.5, 1.4, 1.3, 1.2"}, "hopping, in any other direction": {"prefactor": "7.7e12, 8.1e12, 8.5e12, 8.7e12 (from vibrations of 10.3, 13.8 and 14.7 THz at the site, and 9.2 and 24.9 THz across the saddle)", "r²SCAN+rVV10": "5.7e-15, 1.7e-9, 2.9e-3, 8.4e0", "PBEsol": "1.4e-14, 3.4e-9, 4.8e-3, 1.2e1", "fastest_over_slowest": "2.4, 2, 1.6, 1.5"}}, "routes_in_r²SCAN+rVV10": {"barrier for hopping, in the easiest direction": "The route runs along the close-packed rows. On the corrected potential the route has 2 moves, of 1.3 and 1.3 Å, and advances by (2.5, 0.0) Å.", "barrier for hopping, in any other direction": "The route runs across the close-packed rows. On the corrected potential the route has 1 move, of 3.6 Å, and advances by (0.0, 3.6) Å."}, "sites_and_saddles_in_r²SCAN+rVV10": {"lowest site": {"place": "a hollow of the trough", "nearest_neighbours_A": "1 Cu at 1.98, 4 Cu at 2.08", "height_over_the_clean_slab's_outermost_atom_A": 0.59, "most_displaced_atom_of_the_slab": "Cu, by 0.25 Å", "adatom's_Bader_charge_e": -0.28, "adatom's_Hirshfeld_moment_muB": 0.0, "change_in_the_work_function_eV": 0.2, "atoms_around_the_adatom_A": "B 0.00 0.00 0.00; Cu 0.00 0.00 -1.98; Cu 1.23 1.60 -0.50; Cu -1.23 1.60 -0.50; Cu 1.23 -1.60 -0.50; Cu -1.23 -1.60 -0.50; Cu 2.56 0.00 -1.79; Cu -2.56 0.00 -1.79; Cu 1.27 -1.81 -3.04; Cu 1.27 1.80 -3.04; Cu -1.27 1.80 -3.04; Cu -1.27 -1.81 -3.04; Cu 0.00 3.50 -1.67; Cu 0.00 -3.51 -1.67"}, "saddle of the hop in the easiest direction": {"energy_over_the_lowest_site_eV": 0.223, "place": "0.3 Å from a long bridge, in the trough", "nearest_neighbours_A": "2 Cu at 1.95, 1 Cu at 1.97, 1 Cu at 2.13", "height_over_the_clean_slab's_outermost_atom_A": 0.41, "most_displaced_atom_of_the_slab": "Cu, by 0.14 Å", "adatom's_Bader_charge_e": -0.17, "adatom's_Hirshfeld_moment_muB": 0.0, "change_in_the_work_function_eV": 0.1, "adatom's_rough_share_of_the_motion_along_the_path": 0.58, "atoms_around_the_adatom_A": "B 0.00 0.00 0.00; Cu -0.33 -1.89 -0.33; Cu -0.33 1.89 -0.34; Cu 1.02 0.00 -1.68; Cu -1.55 0.00 -1.46; Cu 2.16 -1.72 -0.39; Cu 2.16 1.72 -0.39; Cu -0.30 -1.79 -2.85; Cu -0.30 1.80 -2.85; Cu -2.84 -1.82 -0.39; Cu -2.84 1.82 -0.39; Cu 3.51 0.00 -1.58; Cu 0.96 -3.57 -1.56; Cu 0.96 3.58 -1.56; Cu 2.23 -1.80 -2.86; Cu 2.23 1.80 -2.86"}, "saddle of the hop in another direction": {"energy_over_the_lowest_site_eV": 1.605, "place": "a short bridge, on a row", "nearest_neighbours_A": "2 Cu at 1.81", "height_over_the_clean_slab's_outermost_atom_A": 0.6, "most_displaced_atom_of_the_slab": "Cu, by 0.45 Å", "adatom's_Bader_charge_e": 0.0, "adatom's_Hirshfeld_moment_muB": 0.0, "change_in_the_work_function_eV": 0.16, "adatom's_rough_share_of_the_motion_along_the_path": 0.92, "atoms_around_the_adatom_A": "B 0.00 0.00 0.00; Cu -1.71 -0.01 -0.58; Cu 1.71 -0.01 -0.58; Cu 0.00 1.61 -1.48; Cu 0.00 -1.62 -1.47; Cu 1.26 -0.01 -3.03; Cu -1.26 -0.01 -3.03; Cu 2.57 1.83 -1.77; Cu -2.57 1.83 -1.77; Cu 2.57 -1.84 -1.77; Cu -2.57 -1.84 -1.77; Cu 1.26 3.55 -0.60; Cu -1.26 3.55 -0.60; Cu 1.26 -3.56 -0.60; Cu -1.26 -3.56 -0.60; Cu -3.92 0.00 -0.62; Cu 3.92 0.00 -0.62"}, "other site 1": {"energy_over_the_lowest_site_eV": 0.216, "place": "a long bridge, in the trough", "nearest_neighbours_A": "2 Cu at 1.93, 1 Cu at 2.02, 1 Cu at 2.03", "height_over_the_clean_slab's_outermost_atom_A": 0.42, "most_displaced_atom_of_the_slab": "Cu, by 0.14 Å", "adatom's_Bader_charge_e": -0.15, "adatom's_Hirshfeld_moment_muB": 0.0, "change_in_the_work_function_eV": 0.09, "atoms_around_the_adatom_A": "B 0.00 0.00 0.00; Cu -0.01 -1.90 -0.35; Cu -0.01 1.90 -0.35; Cu 1.29 0.00 -1.56; Cu -1.30 0.00 -1.56; Cu 2.51 -1.79 -0.41; Cu 2.51 1.80 -0.41; Cu -2.52 -1.80 -0.41; Cu -2.52 1.80 -0.41; Cu 0.00 -1.79 -2.86; Cu 0.00 1.79 -2.86; Cu 3.78 0.00 -1.56; Cu -3.79 0.00 -1.56; Cu 1.26 -3.59 -1.58; Cu 1.26 3.59 -1.58; Cu -1.27 -3.59 -1.58; Cu -1.27 3.59 -1.58"}}, "in_the_other_searches": {"RPBE": {"lowest site": {"place": "a hollow of the trough", "nearest_neighbours_A": "1 Cu at 2.02, 4 Cu at 2.10", "size_of_the_adatom's_moment_muB": 0.0}, "saddle of the easiest hop": {"place": "0.4 Å from a long bridge, in the trough", "nearest_neighbours_A": "3 Cu at 1.99, 1 Cu at 2.18", "size_of_the_adatom's_moment_muB": 0.0}}}, "clean_surface": {"work_function_eV": {"r²SCAN+rVV10": 4.44, "PBEsol": 4.48, "RPBE": 4.18}, "top_layer's_d_band_centre_from_the_Fermi_level_eV": {"r²SCAN+rVV10": {"Cu": -2.43}}}, "free_atom": {"moment_muB": {"r²SCAN+rVV10": 1.0, "PBEsol": 1.0, "RPBE": 1.0}}, "notes_on_the_results": {"doubts": ["The search met a structure in which the atom has gone beneath the surface, or displaced or reacted with its atoms, and which is 0.06 eV lower in RPBE. So any barriers are those of a metastable adatom, and the barrier to that structure, which wasn't calculated, may be lower."]}, "run_times": ["r²SCAN+rVV10 relaxation of a bulk metal in the DFT code (1 atoms): 8 s on 8 vCPUs (AMD EPYC).", "r²SCAN+rVV10 relaxation of a clean slab (84 atoms): 425 s on 16 vCPUs (AMD EPYC).", "search for sites and paths on the learned potential PET-MAD-S v1.6.0 (85 atoms): 282 s on 8 vCPUs (AMD EPYC).", "r²SCAN+rVV10 single points that steer the search in the DFT code, 2 runs (85 atoms): 15 to 18 s each on one H100.", "search for sites and paths on the learned potential PET-MAD-S v1.6.0, corrected to the DFT points so far, 6 runs (85 atoms): 157 to 467 s each on 8 vCPUs (AMD EPYC, Intel Xeon).", "r²SCAN+rVV10 points that settle a minimum, and its search for lower states, in the DFT code, 3 runs (85 atoms): 43 to 48 s each on one H100.", "r²SCAN+rVV10 points that settle a saddle, and its search for lower states, in the DFT code, 2 runs (85 atoms): 48 to 82 s each on one H100.", "r²SCAN+rVV10 single point of a clean slab, with the search for lower states, in the DFT code (84 atoms): 434 s on 16 vCPUs (AMD EPYC).", "r²SCAN+rVV10 states of a free atom in the DFT code (1 atoms): 117 s on 8 vCPUs (AMD EPYC).", "r²SCAN+rVV10 single points for the adatom's vibrations in the DFT code, 3 runs (85 atoms): 26 to 30 s each on one H100.", "PBEsol relaxation of a bulk metal in the DFT code (1 atoms): 7 s on 8 vCPUs (AMD EPYC).", "PBEsol relaxation of a clean slab, 2 runs (84 atoms): 30 to 245 s each on 16 vCPUs (AMD EPYC).", "PBEsol single point of a clean slab, with the search for lower states, in the DFT code (84 atoms): 241 s on 16 vCPUs (AMD EPYC).", "PBEsol states of a free atom in the DFT code (1 atoms): 43 s on 8 vCPUs (AMD EPYC).", "PBEsol points that settle a minimum, and its search for lower states, in the DFT code, 2 runs (85 atoms): 29 to 30 s each on one H100.", "PBEsol points that settle a saddle, and its search for lower states, in the DFT code, 2 runs (85 atoms): 35 to 72 s each on one H100.", "RPBE relaxation of a bulk metal in the DFT code (1 atoms): 6 s on 8 vCPUs (AMD EPYC).", "RPBE relaxation of a clean slab, 2 runs (84 atoms): 29 to 254 s each on 16 vCPUs (AMD EPYC).", "RPBE single point of a clean slab, with the search for lower states, in the DFT code (84 atoms): 245 s on 16 vCPUs (AMD EPYC).", "RPBE states of a free atom in the DFT code (1 atoms): 189 s on 8 vCPUs (Intel Xeon).", "RPBE points that settle a minimum, and its search for lower states, in the DFT code, 3 runs (85 atoms): 35 to 50 s each on one H100.", "RPBE points that settle a saddle, and its search for lower states, in the DFT code, 4 runs (85 atoms): 44 to 53 s each on one H100.", "RPBE single points that steer the search in the DFT code (85 atoms): 15 s on one H100."]}